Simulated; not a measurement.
{"formula": "CdH2SCl2", "space_group": "Cmc2_1", "property": "band gap", "method": {"name": "HSE06, without phonons or spin–orbit coupling, but for the values that name the coupling", "program": "dft", "known_error": "In our tests on crystals other than halides to which it gave 4 to 6 eV, HSE06 missed 14 measured band gaps by 0.4 eV on average, nearly always too narrow, and 28 edges of absorption by as much, either way."}, "notes": ["HSE06's band edges were sought on its k-mesh, at points where the ground state's bands lie at or near their edges, and where its own levels pointed to a narrower gap. So a place that symmetry doesn't fix is usually taken from those bands, and is only rough.", "Coordinates of k are in the reciprocal axes of the conventional cell."], "values": {"band_gap_eV": 4.73, "gap_type": "indirect", "valence_top_at": "near k = (0, 0.53, 0)", "conduction_bottom_at": "Γ", "least_direct_gap_eV": 4.84, "least_direct_gap_at": "Γ", "band_gap_with_spin_orbit_eV": 4.73}, "structure": {"cell": {"a": 10.149, "b": 7.055, "c": 6.347}, "sites": [["Cd", "4a", 0, 0.1132, 0], ["H", "8b", 0.097, 0.3174, 0.3965], ["S", "4a", 0, 0.389, 0.273], ["Cl", "8b", 0.167, 0.1139, 0.6962]], "relaxed_in": "r²SCAN+rVV10", "starting_structure": "a calculated one from the Alexandria database"}, "ground_state": {"method": "r²SCAN+rVV10", "program": "dft", "energy_above_hull_meV_per_atom": 38, "band_gap_eV": 3.93, "magnetic_order": "none"}, "notes_on_the_results": {"notes": ["Spin–orbit coupling doesn't change the gap in r²SCAN on this structure, and so is taken not to change HSE06's."]}, "run_times": {"this_property": ["HSE06 single point with band energies (12 atoms, 3×3×3 k-mesh, bands at 6 k-points): 40 s on 16 vCPUs (Intel Xeon).", "r²SCAN single point, 2 runs (12 atoms): 9 s (48 k-points) and 18 s (180 k-points) on 4 vCPUs (Intel Xeon).", "r²SCAN single point with band energies, 2 runs (12 atoms, 48 k-points): 11 s (bands at 11 k-points) and 24 s (bands at 71 k-points) on 4 vCPUs (Intel Xeon).", "r²SCAN+SOC single point with band energies (12 atoms, 48 k-points, with a search for the band edges over many further k-points): 42 s on 16 vCPUs (Intel Xeon).", "Together these used 26 vCPU-minutes.", "Of these, the runs added for a study of the band edges with spin–orbit coupling (methods run: r²SCAN, r²SCAN+SOC) used 15 vCPU-minutes.", "A calculation may also rest on runs that weren't added for it."]}}